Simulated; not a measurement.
{"formula": "La2ZnMoO6", "space_group": "P-1", "property": "magnetic ground state among collinear orders", "method": {"name": "r²SCAN+U (U = 2.7 eV on Mo)", "program": "dft", "known_error": "On oxides and halides with a U in our tests, it told rightly whether a magnet has a net moment or is an antiferromagnet in 158 of 184, missed measured ordered moments by 0.3 μB on average, and gave an order to 10 of 11 that really have none. Its competing phases and elements may have used any of our builds. Put on one zero, their energies agreed within 0.13 meV per atom in nine of ten, but about one magnetic run in fifty ended in another state."}, "notes": ["The moments are spins alone, and a site's is that within a sphere whose radius is about 0.4 of its atom's shortest bond. That holds only a third to three quarters of a 4d or 5d ion's spin.", "A label such as O1 counts that element's sites, in the structure's order.", "The gap in r²SCAN+U may be too narrow, but a U on Mo or W can also open a gap in a crystal that is really a metal."], "caution": "Some of these results are doubtful; see the notes after them.", "structure": {"cell": {"a": 5.607, "b": 5.625, "c": 5.632, "alpha": 61.05, "beta": 61.48, "gamma": 60.42}, "sites": [["La", "2i", 0.2479, 0.2626, 0.2338], ["Zn", "1a", 0, 0, 0], ["Mo", "1h", 0.5, 0.5, 0.5], ["O", "2i", 0.1852, 0.3127, 0.8015], ["O", "2i", 0.2531, 0.8403, 0.6439], ["O", "2i", 0.3212, 0.6967, 0.1882]], "relaxed_in": "r²SCAN+U (U = 2.7 eV on Mo)", "starting_structure": "a calculated one from the Alexandria database"}, "values": {"magnetic_order": "antiferromagnetic", "kind_of_order_is_decided_in_this_method": true, "net_moment_μB_per_formula_unit": 0.0, "site_moments_μB": {"Mo": [1.07, -1.07], "O1": [0.05, -0.05]}, "list_of_orders": [{"order": "the ground state's order (spins opposed in all of the Mo–Mo pairs at 5.61 Å, all at 5.63 Å and none at 5.65 Å)", "energy_meV_per_magnetic_atom": -1.4}, {"order": "spins opposed in all of the Mo–Mo pairs at 5.61 Å, half at 5.63 Å and none at 5.65 Å", "energy_meV_per_magnetic_atom": -1.2}, {"order": "spins opposed in all of the Mo–Mo pairs at 5.61 Å, half at 5.63 Å and all at 5.65 Å", "energy_meV_per_magnetic_atom": -1.1}, {"order": "spins opposed in all of the Mo–Mo pairs at 5.61 Å, none at 5.63 Å and all at 5.65 Å", "energy_meV_per_magnetic_atom": -0.1}, {"order": "parallel spins", "energy_meV_per_magnetic_atom": 0}]}, "ground_state": {"method": "r²SCAN+U", "program": "dft", "energy_above_hull_meV_per_atom": 27}, "notes_on_the_results": {"notes": ["By their coarse meshes of k-points, the list's energies can be several meV off.", "Spins are opposed in all of the Mo–Mo pairs at 5.61 Å and in all at 5.63 Å. The spins form alternating (111) layers, 4.6 Å apart.", "This is the lowest state found from nine collinear starts. The list's distances and energies, per Mo, are from rougher runs with fewer k-points, on the structure relaxed from parallel spins. With the full k-points, and relaxed only where that promised a gain, this state lies 1.4 meV per Mo below parallel spins. Relaxing this order promised next to no gain, so its structure is the one to which the parallel start relaxed. The list leaves out further states, from +0.2 up.", "The electrons with a U may settle in several states, and this is the lowest that a search found in this cell."]}}